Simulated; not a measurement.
{"formula": "TaC", "space_group": "Fm-3m", "property": "dilute substitutional solute", "of": {"solute": "Ru"}, "method": {"name": "r²SCAN supercell, relaxed in a fixed cell and corrected for its strain", "program": "dft", "known_error": "In pure non-magnetic metals, plain r²SCAN missed 22 measured heats of solution by 0.13 eV on average and up to 0.5, 32 changes of volume by 0.6 Å³ and up to 3.8, with transition metals' the worst, and 18 bindings with a vacancy by 0.07 eV and up to 0.2, and all three heats at saturation were 0.3 to 0.7 eV too high; no compound was checked."}, "notes": ["One atom of Ru took the place of one of Ta or C in a supercell of 54 atoms that repeats every 9.5 Å, and the atoms were relaxed in the fixed cell. Each of two unlike sites was calculated.", "No site between the atoms was calculated. Each relaxation kept its starting symmetry, so a lower form with less would have been missed. Zero-point motion and the entropy of vibrations are left out.", "The values leave out spin–orbit coupling."], "values": {"replaces": "Ta", "heat_of_solution_from_its_element_eV": 1.89, "chemical_potential_of_the_replaced_atom_for_that_heat_from_its_element_eV": -1.38, "heat_of_solution_at_saturation_eV": 2.1, "change_of_volume_Å3_per_solute_atom": -1.5, "strongest_binding_with_a_neighbouring_vacancy_that_is_not_rare_at_that_chemical_potential_eV": 0.85, "that_vacancy_is_of": "C"}, "structure": {"cell": {"a": 4.462}, "sites": [["Ta", "4a", 0, 0, 0], ["C", "4b", 0.5, 0.5, 0.5]], "relaxed_in": "r²SCAN", "starting_structure": "a measured one from the Crystallography Open Database"}, "ground_state": {"method": "r²SCAN", "program": "dft", "energy_above_hull_meV_per_atom": 0, "magnetic_order": "none"}, "notes_on_the_results": {"notes": ["Its heat of solution on Ta is 1.89 eV, counted from hcp Ru (space group P6_3/mmc). That is for the growth of the host that favours the solute most, with a chemical potential, counted from the element at 0 K, of −1.38 eV for Ta, in equilibrium with elemental C. It would be 4.88 eV on C, in the growth that favours each. So those differences aren't site preferences. In a growth in which the host is poorest in Ta, the Ru prefers the site of Ta to that of C by 3.34 eV. In a growth in which the host is poorest in C, the Ru prefers the site of Ta to that of C by 2.63 eV. At saturation the heat on Ta is 2.10 eV, with chemical potentials, counted from the elements at 0 K, of −0.21 eV for Ru and −1.38 eV for Ta, in equilibrium with elemental C and solid Ta₃RuC₃ from our own calculations. That heat depends on how stable solid Ta₃RuC₃ really is, for which only a predicted structure was used. The higher that is, the less dissolves.", "Relaxing moves the nearest atoms: 6 C by 0.01 Å outwards on average. By the cell's stress and the host's bulk modulus, each atom of Ru would shrink the crystal by 1.5 Å³, or 14% of a mean atom's volume. The Ru has next to no moment.", "Its binding energy with a vacancy of C at 2.23 Å is 0.85 eV, so they attract. There the Ru, which is on Ta, moves 0.18 Å towards the empty site. With other neighbours it is −0.03 eV for Ta at 3.16 Å. Each is counted from the solute and the vacancy in cells of their own, with every cell corrected for its strain. A lone vacancy takes 0.65 eV on C and 1.86 eV on Ta, in the growth for which the heat of solution is given. A kind that takes over 0.3 eV more than the cheapest is rare, and its binding doesn't count."]}, "run_times": {"this_property": ["Choice of a supercell: 5 s on 16 vCPUs (Intel Xeon).", "r²SCAN single point, 3 runs (2 atoms, 18×18×18 k-mesh): 5 to 10 s each on 4 vCPUs (Intel Xeon), summing to 22 s.", "r²SCAN single point, 18 runs: from 12 s (54 atoms, 3×3×3 k-mesh, spin-polarised) to 2.3 min (53 atoms, 6×6×6 k-mesh) on 16 vCPUs, summing to 11 min.", "r²SCAN relaxation in a fixed cell, 12 runs (3×3×3 k-mesh): from 7 s (54 atoms, 5 steps) to 37 s (53 atoms, 8 steps) on 16 vCPUs, summing to 3.7 min.", "Together these used 3.8 vCPU-hours.", "Its runs, timed or not, include those on the perfect crystal, but not any shared ones behind its elements' energies and its competing phases."]}}